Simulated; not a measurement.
{"formula": "ZnTe", "space_group": "F-43m", "property": "point defect", "of": {"defect": "interstitial Te"}, "method": {"name": "HSE06 supercell at one k-point, with the atoms relaxed from where r²SCAN+rVV10 left them after a search in PBEsol, and corrected for its size, with r²SCAN+rVV10's changes of energy in a larger supercell of 128 atoms", "program": "VASP 6.6.1, with our DFT code for the band gap and the permittivities, and pydefect 0.10.1 for the correction", "known_error": "This sort of defect wasn't checked systematically, but donors' levels deeper than 0.1 eV were 0.3 eV from measured ones on average, and anion vacancies' 0.5 eV; those tests had no larger supercell and no relaxation in the hybrid."}, "notes": ["Charges from +2 to −2 were calculated, in a supercell of 54 atoms whose images lie 12.9 Å apart. There, at one mean-value k-point, away from Γ, VASP relaxed 19 defect structures with PBEsol, and then, with r²SCAN+rVV10, the best at each charge that the defect held. A relaxation stops, often at its first step in the second functional, once it is predicted to gain under 4 meV more in the first or 8 meV in the second, and that gain is counted. One that runs out of steps may have up to 50 meV left. The size correction (after Kumagai and Oba) uses a static permittivity of 10.3.", "Each charge's spin was chosen in PBEsol, at a k-point that splits degenerate levels, so a higher one may be the true one. Only the nearest neighbours are listed, so longer bonds may be left out.", "The remaining notes are on the crystal's structure and ground state.", "The gap in r²SCAN+rVV10 is typically 20 to 30% too narrow, by our tests.", "With spin–orbit coupling a gap in r²SCAN+rVV10 is usually too narrow, so it needn't be nearer the real one than the gap without."], "values": {"host_band_gap_eV": 2.32, "stable_charges": [1, 0], "transition_levels": [{"charges": "+1/0", "above_valence_band_eV": 0.35, "below_conduction_band_eV": 1.97}], "capture_of_a_carrier": {"charge_before": 1, "captures": "electron", "zero_phonon_line_eV": 1.97, "relaxation_energy_eV": 0.18, "mean_phonon_energy_meV": 20, "huang_rhys_factor": 8.9, "classical_barrier_to_nonradiative_capture_eV": 4.57, "emission_peak_if_radiative_eV": 1.79, "emission_width_at_300_K_eV": 0.23}}, "structure": {"cell": {"a": 6.082}, "sites": [["Zn", "4a", 0, 0, 0], ["Te", "4c", 0.25, 0.25, 0.25]], "relaxed_in": "r²SCAN+rVV10", "starting_structure": "a measured one from the Crystallography Open Database"}, "ground_state": {"method": "r²SCAN+rVV10", "program": "our DFT code", "energy_above_hull_meV_per_atom": 0, "magnetic_order": "none"}, "notes_on_the_results": {"notes": ["VASP then relaxed the perfect cell and five of the defect's structures in HSE06, on the same lattice but without dispersion forces. The perfect cell's atoms hardly moved. The valence-band top is the perfect cell's highest level, moved by r²SCAN's step from its k-point to the true top, and the gap of 2.3 eV is HSE06's by our DFT code. These values leave out spin–orbit coupling, which narrows the ground state's gap by 0.28 eV.", "With r²SCAN+rVV10, VASP also relaxed the states that are stable or nearly so in a larger supercell, of 128 atoms whose images lie 17.2 Å apart, and corrected them likewise. That changed their energies by +0.07 eV at +2, +0.21 eV at +1 and +0.16 eV at 0. HSE06 wasn't run in that cell, and its energies at those charges are given the same changes.", "As the Fermi level rises through the gap, the defect's charge goes from +1 to 0. (+1/0) lies 0.35 eV above the valence-band top and 1.97 eV below the conduction-band bottom. No negative state was found to be stable in the gap.", "Counting from the valence-band top, the study from r²SCAN+rVV10's energies, in the same gap, has (+1/0) at 0.35 eV.", "At a charge of 0, it has 3 Zn at 2.49 to 2.89 Å and 2 Te at 2.80 to 3.03 Å, and one Te atom has moved 1.4 Å away from it. At a charge of +1, with one unpaired electron and 67% of the atoms' spin on two Te, it has 3 Zn at 2.56 to 2.98 Å and 2 Te at 2.73 to 3.12 Å, and one Te atom has moved 1.4 Å away from it.", "At a charge of +2 it can rearrange, but the best such structure that was found misses being stable by 0.06 eV where it comes nearest: it has 3 Te at 2.73 to 2.92 Å and 3 Zn at 2.90 to 3.01 Å, and one Zn atom has moved 0.8 Å away from it.", "The defect's own relaxation in HSE06 gained 0.02 eV at +2, 0.02 eV at +1, 0.02 eV at 0, 0.01 eV at −1 and 0.02 eV at −2.", "At a charge of +1 the defect can capture an electron from the conduction-band bottom, which frees 1.97 eV. The atoms then move, by 3.2 amu^½ Å in mass-weighted distance, and give 0.18 eV to phonons, so the emission peaks at 1.79 eV. Of that relaxation, 0.06 eV is the correction for the cell's size, mostly for the ions' polarisation beyond it. The motion and its forces are only those within the cell. By the forces that set off that motion, the phonons' mean energy is 20 meV, and so the Huang–Rhys factor is 8.9. That makes the band 0.14 eV wide at half its height in the cold, and 0.23 eV at 300 K. The two states' parabolas cross 4.6 eV up, which is the classical barrier to capture without light. Any error in HSE06's gap passes into these energies. Stiff modes rule the phonons' mean energy, so the Huang–Rhys factor is a lower bound. In our one test, HSE06 put the emission of C in GaN 0.6 eV too low."]}, "run_times": {"this_property": ["Our DFT code, r²SCAN single point, 2 runs (2 atoms): 4 s (6×6×6 k-mesh) and 5 s (9×9×9 k-mesh) on 4 vCPUs (AMD EPYC).", "Our DFT code, r²SCAN single point with band energies, 3 runs (2 atoms): from 3 s (6×6×6 k-mesh, bands at 9 k-points) to 4 s (6×6×6 k-mesh, bands at 45 k-points) on 4 vCPUs (AMD EPYC), summing to 10 s.", "Our DFT code, HSE06 single point with band energies (2 atoms, 6×6×6 k-mesh, bands at 3 k-points): 14 s on 16 vCPUs (AMD EPYC).", "Our DFT code, r²SCAN DFPT Γ-point phonons, permittivity and Born charges with their ground state (2 atoms, 7×7×7 k-mesh, 7×7×7 k-mesh for the density and further k-points of its own for the field's response): 13 s on 4 vCPUs (AMD EPYC).", "pydefect, finite-size charge corrections, 24 runs: 2 to 3 s each on 4 vCPUs (AMD EPYC), summing to 61 s.", "Its runs, timed or not, include those on the perfect crystal, and the semilocal search for the defect's structures."]}}